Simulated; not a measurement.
{"formula": "In2SnBr2Cl2", "space_group": "C2/m", "property": "electric field gradients and quadrupole couplings", "method": {"name": "r²SCAN+rVV10", "program": "dft", "known_error": "In our tests on 74 crystals, 83 quadrupole couplings of various elements lay typically 10% from the measured ones, and within 25% four times in five, though small ones can be far off."}, "notes": ["The gradients are for atoms at rest. Vzz is the tensor's principal value of largest size. A coupling is the size of eQVzz/h, for the isotope's tabulated quadrupole moment Q (Stone, IAEA, INDC(NDS)-0833, 2021).", "Spin–orbit coupling is left out, which can move the gradients at and beside In and Sn. In our tests it moved some heavy elements' by next to nothing, and Bi's in Bi₂Se₃ by over half.", "The remaining notes are on the crystal's structure and ground state.", "The gap of a halide in r²SCAN+rVV10 is typically 25 to 35% too narrow, by our tests."], "caution": "Some of these results are doubtful; see the notes after them.", "structure": {"cell": {"a": 15.827, "b": 4.252, "c": 7.237, "beta": 114.39}, "sites": [["In", "4i", 0.142, 0, 0.6145], ["Sn", "2a", 0, 0, 0], ["Br", "4i", 0.2041, 0, 0.2202], ["Cl", "4i", 0.4923, 0, 0.2514]], "relaxed_in": "r²SCAN+rVV10", "starting_structure": "a calculated one from the Alexandria database"}, "values": {"sites": {"In": {"Vzz_1e21_V_per_m2": 4.39, "asymmetry": 0.55, "isotope": "115In", "quadrupole_coupling_size_MHz": 82.0, "highest_NQR_line_MHz": 13.3}, "Sn": {"Vzz_1e21_V_per_m2": 3.35, "asymmetry": 0.73}, "Br": {"Vzz_1e21_V_per_m2": 13.9, "asymmetry": 0.03, "isotope": "79Br", "quadrupole_coupling_size_MHz": 103, "highest_NQR_line_MHz": 51.7}, "Cl": {"Vzz_1e21_V_per_m2": -4.93, "asymmetry": 0.92, "Vzz_axis": "at 89° to its shortest bond (to Sn)", "isotope": "35Cl", "quadrupole_coupling_size_MHz": 9.74, "highest_NQR_line_MHz": 5.51}}}, "ground_state": {"method": "r²SCAN+rVV10", "program": "dft", "energy_above_hull_meV_per_atom": 76, "magnetic_order": "none"}, "notes_on_the_results": {"notes": ["By Löwdin's projections, Cl's p orbital along the axis of Vzz holds 1.88 electrons, and the two across it 1.77 each on average. These counts move charge from anions to cations, so they compare only between sites with like neighbours, and to about 0.03 electron. In our tests an imbalance of under 0.2 electron followed the gradient poorly.", "Where the asymmetry is near 1, Vzz's sign and axis say little."]}, "run_times": {"this_property": ["r²SCAN+rVV10 single point with electric field gradients (7 atoms, 200 k-points): 32 s on 4 vCPUs (Intel Xeon).", "r²SCAN+rVV10 single point (7 atoms, 200 k-points): 38 s on 4 vCPUs (Intel Xeon).", "Together these used 4.7 vCPU-minutes."]}}